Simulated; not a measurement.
{"formula": "ZrS3", "space_group": "P2_1/m", "property": "the optical frequencies, with the atoms that move in each", "method": {"name": "lattice dynamics at Γ, starting from the crystal as relaxed in vdW-DF3-opt2", "program": "VASP 6.6.1", "run_in": "vdW-DF3-opt2", "as_run": ["VASP calculated the vibrations at Γ from displacements in vdW-DF3-opt2, for the relaxed crystal."], "in_general": "The harmonic frequencies at the zone centre of the primitive cell are calculated in the ground state's own method and magnetic order, for a metal or an insulator. They leave out the longitudinal shift, anharmonicity and the rest of the zone, so they can't show that a crystal is stable. Against 15 or more crystals' measurements, r²SCAN's and HSE06's highest frequency was typically 2 or 3% off, more if soft. Our DFT code gives the force constants, or VASP the forces on displaced atoms, from which our own scripts take them. The scripts impose the crystal's symmetry and the acoustic sum rule, and find the modes."}, "notes": ["VASP calculated the vibrations at Γ from displacements in vdW-DF3-opt2, for the relaxed crystal."], "structure": {"cell": {"a": 5.12, "b": 3.62, "c": 8.948, "beta": 97.14}, "sites": [["Zr", "2e", 0.2162, 0.25, 0.3441], ["S", "2e", 0.0296, 0.25, 0.83], ["S", "2e", 0.6217, 0.25, 0.8345], ["S", "2e", 0.7376, 0.25, 0.4445]], "relaxed_in": "vdW-DF3-opt2", "starting_structure": "a calculated one from the Materials Project"}, "values": {"lowest_optical_vibration_at_Γ_in_cm⁻¹": 79, "highest_vibration_at_Γ_without_the_longitudinal_shift_in_cm⁻¹": 503}, "notes_on_the_results": {"notes": ["Optical vibrations at Γ in cm⁻¹, each with the element that has the largest share of its kinetic energy: 79 (81% S), 90 (90% S), 95 (54% Zr), 115 (50% S), 134 (100% S), 140 (100% S), 147 (52% Zr), 213 (100% S), 222 (96% S), 237 (100% S), 238 (58% S), 240 (51% Zr), 268 (78% S), 268 (77% S), 275 (75% S), 301 (59% S), 313 (81% S), 323 (89% S), 341 (72% S), 499 (99% S), 503 (98% S). In a polar crystal these are the transverse frequencies.", "Each element's frequency in cm⁻¹, if one of its atoms moved in every primitive cell, all in step, with the other atoms held, as a root mean square over sites and directions: Zr 199 and S 264. That leaves out the forces between an atom and its own copies, the nearest 3.6 Å away, so an atom that moved alone could be far faster. The root mean square of all the frequencies at Γ, with the three acoustic ones as zero, is 249 cm⁻¹."]}, "run_times": {"this_calculation": ["VASP, vdW-DF3-opt2 forces in one displaced cell for Γ phonons, 16 runs (8 atoms, 150 k-points): 85 s to 4.2 min each on 16 vCPUs (AMD EPYC), summing to 40 min."]}}